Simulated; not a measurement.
{"formula": "LaPdSb3", "space_group": "Pbcm", "property": "Mössbauer parameters", "of": {"nucleus": "121Sb"}, "method": {"name": "r²SCAN+rVV10", "program": "dft", "known_error": "In our tests its isomer shifts missed 16 measured ones by 0.5 mm/s on average, and its quadrupole couplings missed 83 measured ones of various elements, three of them Sb's, by 10% in the median."}, "notes": ["The parameters are for atoms at rest. Velocities are for the γ ray of 37.13 keV. The coupling is eQVzz, for the ground level's tabulated quadrupole moment Q of −543 mb (Stone, IAEA, INDC(NDS)-0833, 2021). A site's number counts its element's sites in the structure's order.", "The isomer shift is against InSb, from the density at the nucleus by a straight line that is fitted to the measured shifts of 16 sites. In our tests that line put InSb itself at +0.47 mm/s, and not at zero. How well it ranks similar crystals hasn't been tested.", "Spin–orbit coupling is left out, which can move the gradients at and beside Sb. In our tests it moved some heavy elements' by next to nothing, and Bi's in Bi₂Se₃ by over half."], "caution": "Some of these results are doubtful; see the notes after them.", "structure": {"cell": {"a": 13.048, "b": 6.363, "c": 12.541}, "sites": [["La", "4c", 0.1984, 0.25, 0], ["La", "4d", 0.1913, 0.7255, 0.25], ["Pd", "8e", 0.4, 0.5494, 0.6342], ["Sb", "4c", 0.4735, 0.25, 0], ["Sb", "4c", 0.7322, 0.25, 0], ["Sb", "4d", 0.2786, 0.2355, 0.25], ["Sb", "4d", 0.4372, 0.5783, 0.25], ["Sb", "8e", 0.0028, 0.5116, 0.622]], "relaxed_in": "r²SCAN+rVV10", "starting_structure": "a measured one from the Crystallography Open Database"}, "values": {"sites": {"Sb1": {"isomer_shift_mm_per_s": -1.86, "quadrupole_coupling_mm_per_s": 3.0, "Vzz_1e21_V_per_m2": -6.84, "asymmetry": 0.67, "Vzz_axis": "along a"}, "Sb2": {"isomer_shift_mm_per_s": 0.25, "quadrupole_coupling_mm_per_s": -12.8, "Vzz_1e21_V_per_m2": 29.2, "asymmetry": 0.7, "Vzz_axis": "along a"}, "Sb3": {"isomer_shift_mm_per_s": 0.34, "quadrupole_coupling_mm_per_s": -10.53, "Vzz_1e21_V_per_m2": 24.0, "asymmetry": 0.78, "Vzz_axis": "towards a neighbouring Sb"}, "Sb4": {"isomer_shift_mm_per_s": -1.47, "quadrupole_coupling_mm_per_s": 8.0, "Vzz_1e21_V_per_m2": -18.2, "asymmetry": 0.71, "Vzz_axis": "at 35° to its shortest bond (to Pd)"}, "Sb5": {"isomer_shift_mm_per_s": -1.13, "quadrupole_coupling_mm_per_s": 17.21, "Vzz_1e21_V_per_m2": -39.3, "asymmetry": 0.04, "Vzz_axis": "along a"}}, "mean_isomer_shift_mm_per_s": -0.83}, "ground_state": {"method": "r²SCAN+rVV10", "program": "dft", "energy_above_hull_meV_per_atom": 0, "magnetic_order": "none"}, "notes_on_the_results": {"notes": ["At Sb1, a coarser mesh of k-points changes the quadrupole coupling by 0.15 mm/s.", "By Löwdin's projections, Sb2's valence shell holds 1.60 s and 3.58 p electrons, of which the p orbital along the axis of Vzz holds 1.03 electrons, and the two across it 1.28 each on average; Sb3's valence shell holds 1.60 s and 3.61 p electrons, of which the p orbital along the axis of Vzz holds 1.04 electrons, and the two across it 1.29 each on average; Sb5's valence shell holds 1.67 s and 3.39 p electrons, of which the p orbital along the axis of Vzz holds 1.38 electrons, and the two across it 1.01 each on average. These counts move charge from anions to cations, so they compare only between sites with like neighbours, and to about 0.03 electron. In our tests such counts followed large changes of a gradient, but not always those of about 10%. In a few test crystals an s electron was worth about −19 mm/s of shift, and a p electron +1."]}, "run_times": {"this_property": ["r²SCAN+rVV10 single point with electric field gradients, 2 runs (40 atoms): 37 s (60 k-points) and 75 s (108 k-points) on 16 vCPUs (AMD EPYC).", "r²SCAN+rVV10 single point (40 atoms, 90 k-points): 1.9 min on 16 vCPUs (AMD EPYC).", "Together these used 61 vCPU-minutes."]}}